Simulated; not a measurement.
{"formula": "KAlSi3O8", "space_group": "P-1", "property": "band gap", "method": {"name": "HSE06, without phonons or spin–orbit coupling, but for the values that name the coupling", "program": "dft"}, "notes": ["Coordinates of k are in the reciprocal axes of the conventional cell.", "The remaining notes are on the crystal's structure and ground state.", "A crystal with this formula and space group has been made, but this one began from another, predicted structure, and needn't have the same arrangement of atoms."], "structure": {"cell": {"a": 7.15, "b": 7.839, "c": 7.89, "alpha": 113.66, "beta": 103.85, "gamma": 103.84}, "sites": [["K", "2i", 0.1331, 0.2834, 0.2888], ["Al", "2i", 0.3446, 0.8277, 0.5911], ["Si", "2i", 0.221, 0.819, 0.1932], ["Si", "2i", 0.2251, 0.1998, 0.8331], ["Si", "2i", 0.3422, 0.59, 0.8271], ["O", "2i", 0.0098, 0.1696, 0.8729], ["O", "2i", 0.2202, 0.9846, 0.694], ["O", "2i", 0.2317, 0.6825, 0.9787], ["O", "2i", 0.2448, 0.7152, 0.3311], ["O", "2i", 0.2591, 0.3469, 0.736], ["O", "2i", 0.282, 0.6276, 0.6406], ["O", "2i", 0.3865, 0.0456, 0.3013], ["O", "2i", 0.4063, 0.3132, 0.0561]], "relaxed_in": "r²SCAN", "starting_structure": "a calculated one from the Alexandria database"}, "values": {"band_gap_eV": 6.87, "gap_type": "indirect", "valence_top_at": "zone-boundary point k = (0.5, 0, −0.5)", "conduction_bottom_at": "Γ", "least_direct_gap_eV": 6.92, "least_direct_gap_at": "Γ", "band_gap_with_spin_orbit_eV": 6.87}, "ground_state": {"method": "r²SCAN", "program": "dft", "energy_above_hull_meV_per_atom": 0, "band_gap_eV": 5.73, "magnetic_order": "none"}, "notes_on_the_results": {"notes": ["Spin–orbit coupling doesn't change the gap in r²SCAN on this structure, and so is taken not to change HSE06's."], "on_the_method": {"known_error": "In our tests on 19 crystals other than halides to which it gave over 6 eV, HSE06 missed the measured gap, mostly an edge of absorption, by 0.65 eV on average, and was usually too narrow."}}, "run_times": {"this_property": ["HSE06 single point with band energies (26 atoms, 18 k-points, bands at 6 k-points): 28 s on 16 vCPUs (Intel Xeon).", "r²SCAN+SOC single point with band energies (26 atoms, 36 k-points, with a search for the band edges over many further k-points): 56 s on 16 vCPUs (Intel Xeon).", "Together these used 22 vCPU-minutes.", "Of these, the runs added for a study of the band edges with spin–orbit coupling (methods run: r²SCAN+SOC) used 15 vCPU-minutes.", "A calculation may also rest on runs that weren't added for it."]}}